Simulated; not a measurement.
{"formula": "MoPd2Au2", "space_group": "P-3m1", "property": "electric field gradients and quadrupole couplings", "method": {"name": "r²SCAN", "program": "our DFT code", "known_error": "These runs use's own PAW data, which differ from the ground state's."}, "notes": ["The gradients are for atoms at rest. Vzz is the tensor's principal value of largest size. A coupling is the size of eQVzz/h, for the isotope's tabulated quadrupole moment Q (Stone, IAEA, INDC(NDS)-0833, 2021).", "Spin–orbit coupling is left out, which can move the gradients at and beside Au. In our tests it moved some heavy elements' by next to nothing, and Bi's in Bi₂Se₃ by over half."], "caution": "Some of these results are doubtful; see the notes after them.", "structure": {"cell": {"a": 2.806, "c": 11.805}, "sites": [["Mo", "1a", 0, 0, 0], ["Pd", "2d", "1/3", "2/3", 0.1859], ["Au", "2d", "1/3", "2/3", 0.6096]], "relaxed_in": "r²SCAN", "starting_structure": "a calculated one from the Alexandria database"}, "values": {"sites": {"Mo": {"Vzz_1e21_V_per_m2": 0.59, "asymmetry": 0.0, "isotope": "95Mo", "quadrupole_coupling_size_MHz": 0.314, "highest_NQR_line_MHz": 0.094}, "Pd": {"Vzz_1e21_V_per_m2": 4.86, "asymmetry": 0.0, "isotope": "105Pd", "quadrupole_coupling_size_MHz": 77.6, "highest_NQR_line_MHz": 23.3}, "Au": {"Vzz_1e21_V_per_m2": 10.7, "asymmetry": 0.0, "Vzz_axis": "along c", "isotope": "197Au", "quadrupole_coupling_size_MHz": 141, "highest_NQR_line_MHz": 70.5}}}, "ground_state": {"method": "r²SCAN", "program": "our DFT code", "energy_above_hull_meV_per_atom": 71, "magnetic_order": "none"}, "notes_on_the_results": {"notes": ["By Löwdin's projections in our DFT code, Au's d orbitals hold 9.75 electrons, and dxy + dx²−y² − (dxz + dyz)/2 − dz² is −0.03, with z along the axis of Vzz. These counts move charge from anions to cations, so they compare only between sites with like neighbours, and to about 0.03 electron. A positive imbalance makes Vzz more positive, but uneven p orbitals, which aren't counted, often outweigh it.", "The gradient at Pd is what is left of large parts that cancel. In our repeats of gradients over 0.3 × 10²¹ V/m² that passed our other checks, our DFT code's and VASP's sizes differed by over a quarter at 3 of 36 sites of Pd.", "The gradient at Au is less sure than the known error says. Those of linear gold(I) were 11 to 38% too small, and those of square-planar gold(III) up to 1.9 mm/s off, most of all where the measured one is near zero.", "At Mo and Pd, a coarser mesh of k-points may change the gradient by up to a quarter, or by 0.04 × 10²¹ V/m² where it is small."]}, "run_times": {"this_property": ["Our DFT code, r²SCAN single point with electric field gradients (5 atoms, 5,887 k-points): 58 s on 4 vCPUs (Intel Xeon).", "Our DFT code, r²SCAN single point with electric field gradients on a coarser k-mesh as a check (5 atoms, 3,042 k-points): 24 s on 4 vCPUs (Intel Xeon).", "Our DFT code, r²SCAN single point (5 atoms, 1,500 k-points): 34 s on 4 vCPUs (Intel Xeon).", "Together these used 7.7 vCPU-minutes."]}}